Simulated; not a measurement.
{"formula": "W8Ru", "space_group": "I4/mmm", "property": "relaxed structure and formation energy", "method": {"name": "r²SCAN", "program": "dft", "known_error": "On alloys and other crystals with few anions or none in our tests, it missed measured formation enthalpies by 0.05 eV per atom and volumes by 1.5% on average. Its competing phases and elements may have used any of our builds. Put on one zero, their energies agreed within 0.13 meV per atom in nine of ten, but about one magnetic run in fifty ended in another state."}, "notes": ["A learned potential took the relaxation's first steps, and DFT finished it. No distortion of lower symmetry was looked for, except any that an order of spins or orbitals brings, so the crystal may be unstable against one.", "The values with spin–orbit coupling rest on a further run, with no atom moved. All the others leave it out.", "The hull is built from a list of measured and predicted phases of these elements, in the same method. Most of those were relaxed by a learned potential and then loosely by DFT, which in a few left the potential's cell as it was.", "In our tests the cohesive energies of 22 transition metals missed by 0.4 eV per atom on average, and a compound carries its elements' errors in proportion.", "The states at the Fermi level are averaged over about 0.1 eV.", "A label such as W1 counts that element's sites, in the structure's order.", "The formation energy is relative to bcc W and hcp Ru.", "Our list of phases has no other structure of this formula, so none was compared."], "structure": {"cell": {"a": 9.463, "c": 3.157}, "sites": [["W", "8h", 0.3319, 0.3319, 0], ["W", "8i", 0.3315, 0, 0], ["Ru", "2a", 0, 0, 0]], "relaxed_in": "r²SCAN", "before_relaxation": {"source": "a calculated one from the Alexandria database", "space_group": "I4/mmm", "cell": {"a": 9.511, "c": 3.178}, "sites": [["W", "8h", 0.3322, 0.3322, 0], ["W", "8i", 0.3315, 0, 0], ["Ru", "2a", 0, 0, 0]]}}, "values": {"formation_energy_eV_per_atom": 0.094, "energy_above_hull_meV_per_atom": 102, "cohesive_energy_eV_per_atom": 7.69, "band_gap_eV": 0.0, "states_at_fermi_level_per_eV_per_atom": 0.69, "unenhanced_sommerfeld_coefficient_mJ_per_K2_per_mol_of_atoms": 1.63, "density_g_per_cm3": 18.46, "volume_Å3_per_atom": 15.71, "magnetic_order": "none", "formation_energy_with_spin_orbit_eV_per_atom": 0.1, "band_gap_with_spin_orbit_eV": 0.0, "states_at_fermi_level_with_spin_orbit_per_eV_per_atom": 0.67, "dimensions_of_bonding": 3, "is_polar": false, "nearest_neighbours_Å": {"W–W": 2.7, "W–Ru": 2.75}, "neighbours": {"W1": "12 W (6 at 2.70 to 2.72 and 6 at 3.14 to 3.18 Å) and 2 Ru at 2.75 Å", "W2": "13 W (8 at 2.72 to 2.75 and 5 at 3.14 to 3.19 Å) and 1 Ru at 3.14 Å", "Ru": "12 W (8 at 2.75 and 4 at 3.14 Å) and 2 Ru at 3.16 Å"}, "lowest_mixture_of_other_formulas": [{"formula": "W", "share_of_atoms": 0.852}, {"formula": "WRu3", "space_group": "P6_3/mmc", "share_of_atoms": 0.148, "formation_energy_eV_per_atom": -0.051, "structure_is_from": "the Materials Project"}], "energy_above_that_mixture_meV_per_atom": 102}, "notes_on_the_results": {"notes": ["No lower state came from starting with parallel or opposed spins."]}, "run_times": {"relaxation_and_ground_state": ["The learned potential PET-MAD, first guess at the structure, which DFT may not use (9 atoms): 22 s on 4 vCPUs (AMD EPYC).", "r²SCAN single point, 10 runs: from 7 s (9 atoms, 81 k-points, spin-polarised) to 59 s (18 atoms, 160 k-points, spin-polarised, light settings) on 4 vCPUs, summing to 5.0 min.", "r²SCAN relaxation, 2 runs (9 atoms): 25 s (648 k-points, 5 steps) and 29 s (375 k-points, 6 steps) on 4 vCPUs (Intel Xeon).", "r²SCAN single point with band energies (9 atoms, 375 k-points, bands at 159 k-points): 19 s on 4 vCPUs (AMD EPYC).", "r²SCAN single point with density of states (9 atoms, 135 k-points, 1,080-point k-mesh for the density of states): 14 s on 4 vCPUs (Intel Xeon Platinum 8124M).", "r²SCAN+SOC single point with density of states (9 atoms, 135 k-points, 1,080-point k-mesh for the density of states): 37 s on 4 vCPUs (AMD EPYC 9R45).", "Together these used 30 vCPU-minutes."]}}